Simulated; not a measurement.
{"formula": "YZrGa", "space_group": "P4/nmm", "property": "a calculation that gave no result", "of": {"calculation": "the spins' linear response", "settings": {"transition": "Curie", "functional": "r2SCAN"}}, "method": {"name": "the spins' linear response, for the crystal as relaxed in r²SCAN", "program": "dft"}, "caution": "The crystal's structure or ground state is in some doubt; see the notes after the results.", "structure": {"origin_choice": 2, "cell": {"a": 4.247, "c": 7.915}, "sites": [["Y", "2c", 0.25, 0.25, 0.3483], ["Zr", "2a", 0.75, 0.25, 0], ["Ga", "2c", 0.25, 0.25, 0.7422]], "relaxed_in": "r²SCAN", "starting_structure": "a calculated one from the Alexandria database"}, "ground_state": {"method": "r²SCAN", "program": "dft", "energy_above_hull_meV_per_atom": 24, "magnetic_order": "ferromagnetic", "kind_of_order_is_decided_in_this_method": false}, "notes_on_the_results": {"notes": ["The calculation in r²SCAN gave no ordering temperature. In this calculation the moments die, so there is nothing to couple.", "The remaining notes are on the crystal's structure and ground state.", "Another structure of this formula, one from Alexandria in space group I4/mmm, lies 8 meV per atom below the crystal.", "The magnetic order is undecided, since the lowest states are too close to rank with confidence. DFT often gives a metal weak moments that the real one lacks, so this one's may not be real."]}, "run_times": {"this_calculation": ["r²SCAN single point (6 atoms, 100 k-points, spin-polarised, light settings): 10 s on 4 vCPUs (Intel Xeon)."]}}